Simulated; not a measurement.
{"formula": "Sc2HfC2", "space_group": "R-3m", "property": "optical response and colour of a metal", "method": {"name": "r²SCAN", "program": "dft", "known_error": "In our tests on 21 metals, its reflectance near 633 nm missed the measured one by 4 percentage points in the median, but by 19 to 28 in copper, TiN and AuAl₂, and in an earlier test by 38 in VN."}, "notes": ["The spectrum is that of independent particles, without local fields or spin–orbit coupling. The free electrons' damping isn't calculated, but taken as 0.1 eV. The transitions between bands are smeared by 0.1 eV, and their lifetimes, which would smooth peaks and dips, are left out.", "A reflectance is a flat surface's at normal incidence, and the colour is that of its mirror reflection in daylight. They and ε are means over polarisations. The film is free-standing and has that mean ε, and the sunlight is AM1.5G. The sphere is far smaller than the wavelength, and a value for a range is a mean over photon energy. The dip is the lowest clear local minimum from 390 to 750 nm, and its place is only rough.", "The lowest plasmon is taken as the first energy at which ε₁ rises through zero with an ε₂ under 2, or under 5 if that zero is sharp. The strongest peak of energy loss can lie far higher. Over 8 eV ε₁ often grazes zero, so the plasmon can be many eV wide, and another zero could have counted. Its energy hasn't been tested against measurement."], "structure": {"cell": {"a": 3.305, "c": 25.206}, "sites": [["Sc", "6c", 0, 0, 0.2324], ["Hf", "3a", 0, 0, 0], ["C", "6c", 0, 0, 0.3877]], "relaxed_in": "r²SCAN", "starting_structure": "a guess, made by putting other elements into another crystal's structure, and relaxing or resizing it with learned potentials"}, "values": {"unscreened_plasma_energy_of_free_electrons_eV": 3.34, "least_unscreened_plasma_energy_over_polarisations_eV": 1.29, "polarisation_of_plasmon_and_onset": "across c", "interband_onset_eV": null, "reflectance_percent": {"450 nm": 41, "550 nm": 35, "633 nm": 36, "650 nm": 36}, "permittivity_at_633_nm": {"ε1": 5.8, "ε2": 7.6}, "dip_in_reflectance": {"wavelength_nm": 560, "reflectance_percent": 35}, "interband_ε2": {"0.5 eV": 22, "0.75 eV": 15, "1 eV": 14, "1.25 eV": 12, "1.5 eV": 9.7, "2 eV": 7.7, "3 eV": 8.9, "5 eV": 7.8}, "colour_CIELAB": {"L*": 66, "a*": 1, "b*": -5, "C*": 5}, "sunlight_absorbed_by_an_opaque_piece_percent": 57, "daylight_through_a_10_nm_film_percent": 41, "absorption_of_a_small_sphere_in_water_um2_per_um3": {"400 to 700 nm": 17, "700 to 1350 nm": 9.3}, "mean_interband_ε2_from_800_to_2500_nm": 14}, "ground_state": {"method": "r²SCAN", "program": "dft", "energy_above_hull_meV_per_atom": 7, "magnetic_order": "none"}, "notes_on_the_results": {"notes": ["The free electrons' plasma energy is 3.34 eV (4.0 across c and 1.3 along c). The plasmon is given for light polarised across c, where the crystal conducts best. That polarisation's ε₁ first rises through zero at 1.82 eV, but with an ε₂ of 8.7 that is too damped to count as a plasmon. The lowest zero that is sharp, or has little loss, is the plasmon at 15.17 eV.", "Up to 8 eV, the mean ε₂ of the transitions between bands has local peaks of 12 at 2.6 eV, 8.5 at 4.8 eV and 8.2 at 6.2 eV. For light polarised across c, the ε₂ of the transitions between bands is already over 1 at 0.3 eV, the lowest energy that is looked at, so no onset is given. A clear window, in which it stays under 1 just above the plasmon, is looked for only where the plasmon lies under 5 eV.", "At 633 nm, depending on the polarisation, it reflects 35% across c and 37% along c, a contrast of 2 points.", "Between 0.5 and 5 eV, a small sphere of it in water absorbs with its most prominent peak at 3.76 eV, where its cross-section for each volume is 35 μm² per μm³ and ε is 0.27 + 5.3i for the polarisation that absorbs most. By 5 eV that cross-section has risen further, to 49. The sphere's plasmon needs ε₁ near −3.5 and a small ε₂.", "From 0.46 eV to 0.73 eV the crystal is hyperbolic: ε₁ is negative for one polarisation and positive for another, and in both larger in size than ε₂. The loss matters least at 0.57 eV, where ε is −39 + 31i across c and 16 + 13i along c. Its lower end is set by the positive ε₁, and just beyond it ε is 14 + 14i along c. Its upper end is set by the negative ε₁, and just beyond it ε is −18 + 19i across c."]}, "run_times": {"this_property": ["r²SCAN single point with independent-particle optics (5 atoms, 784 k-points, 40 empty bands, k·p interpolation between the k-points): 2.9 min on 4 vCPUs (AMD EPYC)."]}}